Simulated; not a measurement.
{"formula": "BeCdSi2P4", "space_group": "I-4", "property": "surface energy and band edges", "of": {"face": "(0 0 1)", "terminations": ["half a plane of CdSi, with 2 P at 1.42 Å beneath it as cut", "half a plane of CdSi, with 2 P at 1.42 Å beneath it as cut"]}, "method": {"name": "r²SCAN on a slab, with HSE06 for the band edges that are marked so", "program": "dft", "known_error": "In our tests on ten faces, ionisation energies were on average 0.4 eV off in HSE06 and 0.8 in r²SCAN, and up to 1.1 and 1.7 too low (MgO), and seven faces' affinities 0.3 and 0.4 eV off on average, and up to 0.9 and 1.2; the surface energy is untested."}, "notes": ["The band edges are the crystal's own, and leave out the face's states in the gap, which either side may hold.", "The cut leaves half of one plane on each side, and a face that ends in a whole plane can have very different values.", "The cut breaks 6.9 Cd–P (2.50 Å) and 6.9 Si–P (2.25 Å) bonds per nm², for the two new faces together.", "The slab's two sides end in the same planes, but their atoms may lie differently, so its energy and stress are their means, and any pair of numbers has one for each.", "The slab is bare and stoichiometric. A learned potential (PET-OMat) chose its cut and starting positions, from which r²SCAN relaxed it, with its middle held. A reconstruction may have been missed.", "The remaining notes are on the crystal's structure and ground state.", "The gap in r²SCAN is typically 20 to 30% too narrow, by our tests."], "caution": "Some of these results are doubtful; see the notes after them.", "structure": {"cell": {"a": 5.376, "c": 10.466}, "sites": [["Be", "2a", 0, 0, 0], ["Cd", "2c", 0, 0.5, 0.25], ["Si", "2b", 0, 0, 0.5], ["Si", "2d", 0, 0.5, 0.75], ["P", "8g", 0.2257, 0.2668, 0.8856]], "relaxed_in": "r²SCAN", "starting_structure": "a calculated one from the Open Quantum Materials Database", "slab": {"atoms": 64, "thickness_A": 20.9, "surface_cell": {"a": 5.38, "b": 10.75, "gamma": 90.0}}}, "values": {"mean_surface_energy_J_per_m2": 1.19, "ionisation_energy_eV": [4.82, 4.78], "electron_affinity_eV": [3.19, 3.15], "ionisation_energy_hse06_eV": [4.99, 4.95], "electron_affinity_hse06_eV": [2.94, 2.89], "empty_surface_states_below_conduction_bottom_eV": 0.72, "mean_tensile_surface_stress_averaged_over_directions_N_per_m": 1.9, "outer_atoms_move_out_from_slab_middle_A": [{"Si": -0.64, "Cd": -0.36}, {"Si": -0.59, "Cd": -0.31}]}, "ground_state": {"method": "r²SCAN", "program": "dft", "energy_above_hull_meV_per_atom": 48, "magnetic_order": "none"}, "notes_on_the_results": {"notes": ["Relaxing forms new P–P bonds of 2.28 Å.", "Another cut of this face gives 1.21 J/m², as the mean of its two sides.", "Another cut of this face, which the learned potential puts about as low or lower, wasn't calculated to the end or failed a check."]}, "run_times": {"this_property": ["The learned potential PET-OMat, first guess at the structure, which DFT may not use (8 atoms): 11 s on 4 vCPUs (AMD EPYC).", "The learned potential PET-OMat, screening and relaxations of candidate slabs, 4 runs (at most 128 atoms): from 57 s (1 face) to 5.5 min (13 faces) on 16 vCPUs (AMD EPYC), summing to 8.5 min.", "r²SCAN relaxation in a fixed cell, 2 runs (cell with vacuum): 39 s (24 atoms, 9 k-points, 5 steps) and 55 s (32 atoms, 6 k-points, 6 steps) on 4 vCPUs (Intel Xeon).", "r²SCAN single point, 4 runs: from 10 s (8 atoms, 72 k-points) to 46 s (24 atoms, 16 k-points, cell with vacuum) on 4 vCPUs (Intel Xeon), summing to 1.8 min.", "r²SCAN relaxation in a fixed cell, 6 runs (cell with vacuum): from 13 s (48 atoms, 6 k-points, 6 steps) to 2.4 min (64 atoms, 15 k-points, 7 steps) on 16 vCPUs, summing to 5.7 min.", "r²SCAN single point, 24 runs: from 7 s (48 atoms, 6 k-points, cell with vacuum) to 5.2 min (80 atoms, 54 k-points, cell with vacuum) on 16 vCPUs, summing to 19 min.", "r²SCAN single point, 4 runs: from 15 s (8 atoms, 96 k-points) to 41 s (32 atoms, 6 k-points, cell with vacuum) on 4 vCPUs (Intel Xeon), summing to 87 s.", "r²SCAN single point with band energies, 4 runs (cell with vacuum): from 24 s (40 atoms, 16 k-points, bands at 20 k-points) to 2.9 min (64 atoms, 18 k-points, bands at 22 k-points) on 16 vCPUs, summing to 5.9 min.", "r²SCAN single point with band energies, 2 runs (8 atoms, bands at 1 k-point): 6 s (4×4×4 k-mesh) and 7 s (75 k-points) on 4 vCPUs (Intel Xeon).", "HSE06 single point with band energies (8 atoms, 75 k-points, bands at 3 k-points): 10 s on 16 vCPUs (Intel Xeon).", "HSE06 single point, 4 runs (cell with vacuum): from 29 s (24 atoms, 4 k-points) to 2.2 min (48 atoms, 6 k-points) on 16 vCPUs, summing to 4.8 min.", "Together these used 12 vCPU-hours.", "These runs were for 7 cuts of its faces together."]}}